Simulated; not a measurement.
{"formula": "In7Te10", "space_group": "R32", "property": "electronic permittivity and Born charges", "method": {"name": "HSE06 perturbation theory, with the ions held, on the structure from r²SCAN+rVV10", "program": "dft", "known_error": "In our tests of HSE06 on 19 crystals without moments, the electronic permittivity was typically 2% from the measured one, and at worst 35% too low."}, "notes": ["Those differ slightly, which adds to the error of any difference between the runs, and can by itself fail a check.", "The indices and the reflectance, at normal incidence, hold well below the gap and above the vibrations, and the polarisability is by Clausius and Mossotti's relation. A single permittivity is a mean over directions, and the single index and the reflectance follow from the mean electronic permittivity. The principal indices are listed lowest first, and the birefringence is their spread.", "Tensors have x along a and y in the plane of a and b, and a Born tensor is that of the atom at its site's listed position, with a row for each direction of the field. An element's sites are numbered in the structure's order.", "The structure's stability wasn't tested in HSE06.", "The values leave out spin–orbit coupling.", "The remaining notes are on the crystal's structure and ground state.", "The gap in r²SCAN+rVV10 is typically 20 to 30% too narrow, by our tests.", "With spin–orbit coupling a gap in r²SCAN+rVV10 is usually too narrow, so it needn't be nearer the real one than the gap without."], "caution": "Some of these results are doubtful; see the notes after them.", "structure": {"cell": {"a": 14.998, "c": 19.016}, "sites": [["In", "6c", 0, 0, 0.073], ["In", "18f", -0.001, 0.5789, 0.2512], ["In", "18f", 0.0833, 0.8884, 0.2699], ["Te", "6c", 0, 0, 0.3362], ["Te", "9d", 0.402, 0, 0], ["Te", "9e", 0.8366, 0, 0.5], ["Te", "18f", 0.0297, 0.5642, 0.398], ["Te", "18f", 0.0444, 0.1933, 0.1299]], "relaxed_in": "r²SCAN+rVV10", "starting_structure": "a measured one from the Crystallography Open Database"}, "values": {"electronic_permittivity": 8.05, "refractive_index": 2.84, "principal_refractive_indices": [2.802, 2.802, 2.905], "birefringence": 0.104, "reflectance_below_the_gap": 0.229, "electronic_polarisability_Å3_per_formula_unit": 103, "electronic_permittivity_tensor": [[7.85, 0, 0], [0, 7.85, 0], [0, 0, 8.44]], "born_charges_e": [{"site": "In1", "mean": 2.01, "tensor": [[2.05, 0.89, 0], [-0.89, 2.05, 0], [0, 0, 1.94]]}, {"site": "In2", "mean": 2.61, "tensor": [[1.95, 0.28, 0.37], [-0.1, 2.78, 0.5], [-0.49, 0.33, 3.1]]}, {"site": "In3", "mean": 2.72, "tensor": [[2.75, -0.37, 0.25], [-0.48, 2.55, 0.09], [0.1, -0.39, 2.86]]}, {"site": "Te1", "mean": -2.01, "tensor": [[-2.51, -0.14, 0], [0.14, -2.51, 0], [0, 0, -1.03]]}, {"site": "Te2", "mean": -1.67, "tensor": [[-1.39, 0, 0], [0, -2.13, -0.99], [0, -0.92, -1.5]]}, {"site": "Te3", "mean": -1.32, "tensor": [[-1.06, 0, 0], [0, -1.17, 0.39], [0, 0.63, -1.72]]}, {"site": "Te4", "mean": -1.88, "tensor": [[-2.22, -0.15, -0.27], [-0.09, -1.32, -0.26], [0.06, -0.37, -2.1]]}, {"site": "Te5", "mean": -1.95, "tensor": [[-1.16, -0.67, 0.15], [-0.38, -2.15, -0.27], [0.05, -0.38, -2.54]]}]}, "ground_state": {"method": "r²SCAN+rVV10", "program": "dft", "energy_above_hull_meV_per_atom": 0, "magnetic_order": "none"}, "notes_on_the_results": {"notes": ["The field's k-mesh was a little too coarse. So HSE06's response is corrected by two thirds of the change that r²SCAN shows from that mesh to a converged one, since HSE06's electronic permittivity changed by about that share in our tests. Uncorrected, the mean electronic permittivity is 7.83.", "Where the gap without exact exchange is narrow or closed, as it is here, HSE06's electronic permittivity can be far off.", "The remaining notes are on the crystal's structure and ground state.", "The ground state's band edges weren't searched for again with spin–orbit coupling, so its gap with that may be too wide."]}, "run_times": {"this_property": ["HSE06 single point (34 atoms, 2×2×2 k-mesh): 1.9 min on 16 vCPUs (AMD EPYC).", "HSE06 DFPT permittivity and Born charges with their ground state (34 atoms, 2×2×2 k-mesh): 4.6 h on 32 vCPUs (AMD EPYC).", "r²SCAN DFPT permittivity and Born charges with their ground state (34 atoms, 2×2×2 k-mesh): 13 min on 16 vCPUs (AMD EPYC).", "r²SCAN DFPT permittivity and Born charges with their ground state (34 atoms, 3×3×3 k-mesh, further k-points of its own for the field's response): 5.3 min on 16 vCPUs (AMD EPYC).", "Together these used 152 vCPU-hours."]}}